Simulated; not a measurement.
{"formula": "Li2MgNpSe4", "space_group": "P2/m", "property": "band gap", "method": {"name": "HSE06, without phonons or spin–orbit coupling", "program": "dft", "known_error": "We have no test on such magnets, and in our tests on four magnetic dioxides of actinides HSE06 missed the measured gap by 0.3 eV on average."}, "notes": ["Whether the gap is direct is judged in the zone of the magnetic cell, which is twice as large as the crystal's primitive cell and folds its bands.", "Spin–orbit coupling, which is left out, splits a partly filled f shell, and may change this gap markedly.", "The remaining notes are on the crystal's structure and ground state.", "A partly filled 5f shell has several states in r²SCAN, and a calculation can end in one that is up to 0.1 eV per atom above the lowest, with another gap and another ranking of the magnetic orders.", "The ground state's moments on neptunium are the spins alone, without the orbital moments that spin–orbit coupling brings. The real moments on neptunium, and their order, may be quite different, or they may vanish.", "r²SCAN puts the filled 5f levels of neptunium too high and the empty ones too low, so the real gap may be much wider than r²SCAN's.", "r²SCAN can choose the wrong magnetic order, or give one to a crystal that really has none."], "values": {"band_gap_eV": 1.92, "gap_type": "indirect", "least_direct_gap_eV": 1.98, "band_gap_with_spin_orbit_eV": null}, "structure": {"cell": {"a": 6.808, "b": 4.032, "c": 6.831, "beta": 108.98}, "sites": [["Li", "1a", 0, 0, 0], ["Li", "1e", 0.5, 0.5, 0], ["Mg", "1f", 0, 0.5, 0.5], ["Np", "1g", 0.5, 0, 0.5], ["Se", "2m", 0.2412, 0, 0.7411], ["Se", "2n", 0.2466, 0.5, 0.2471]], "relaxed_in": "r²SCAN", "starting_structure": "a calculated one from the Alexandria database"}, "ground_state": {"method": "r²SCAN", "program": "dft", "energy_above_hull_meV_per_atom": 5, "band_gap_eV": 1.07, "band_gap_with_spin_orbit_eV": 0.98, "magnetic_order": "antiferromagnetic"}, "notes_on_the_results": {"notes": ["HSE06 with spin–orbit coupling isn't set up here for magnets. The change that the coupling makes in r²SCAN would leave a gap of 1.83 eV, but what it does to this partly filled shell there needn't hold in HSE06."]}, "run_times": {"this_property": ["HSE06 single point with band energies, 2 runs (16 atoms, 30 k-points, bands at 10 k-points, spin-polarised): 16 to 25 min each on 16 vCPUs (Intel Xeon).", "PBEsol+U single point, 3 runs (16 atoms, 8 k-points, spin-polarised): 41 s to 3.8 min each on 4 vCPUs (Intel Xeon), summing to 6.5 min.", "PBEsol+U search for the lowest filling of the orbitals (16 atoms, 8 k-points, spin-polarised, light settings): 5.2 min on 4 vCPUs (Intel Xeon).", "Together these used 12 vCPU-hours."]}}